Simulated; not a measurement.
{"series": "Wet etching of Si(OH)₃–PH₂, with 3 further water molecules", "what_changes": "the etchant", "about": "These values are gathered from the members' own records, and the series may have further members that aren't given here. A pair of members is compared in the methods that have both. The methods disagree on it if two put it in opposite orders, each by more than any stated margin, and it's otherwise too close to tell if one is within that margin. Signs are counted likewise. A percentage is null where the mean size is within the margin. Agreement between methods doesn't show that they're right.", "quantities": [{"quantity": "the free-energy barrier at 25 °C, in kJ/mol, as the largest rise from the separate reactants, their complex or an intermediate", "methods_and_checks": ["Each cluster is a free molecule, whose name gives the bond that breaks after a dash, or as atoms 1 and 2 of its SMILES, and one step's rate isn't a film's etch rate. The functionals' values are def2-TZVPD single points by PySCF 2.15.1, in SMD water unless another continuum is named, on B3LYP-D4's structures, which a learned potential proposed, and with B3LYP-D4's vibrations. Any CCSD(T) is Psi4 1.11's DLPNO, with MP2's correction to the basis limit and ωB97M-V's solvation. The separate reactants are the cluster alone, and the etchant with its waters, each at 1 mol/L but for water, which is pure. Every method's barrier is along the path whose top is the lowest found by ωB97M-V, though it may start from a minimum beside that path, and every method's highest free energy is on that same path, which needn't be the lowest by the other methods. These calculations missed their check against measurements. ωB97M-V's barriers are 13 kJ/mol (17%) off on average for molecules in water, and order 49 of 53 clearly different pairs rightly, but its differences are about as far off as the measured ones are large. Against films' etch rates it's 27 kJ/mol (30%) off for Si, Ge and their compounds, and 44 (54%) too low for metals' oxides. It orders only 24 of 35 clear pairs of films rightly, and wrongly makes nitride faster than silica in dilute HF, and Ge slower than Si in H₂O₂.", {"for": ["OH⁻"], "about": "Water's own path also runs in such a bath, so a barrier above water's doesn't mean that this etchant slows the step."}, {"for": ["H₂O₂, as an oxidant", "HO₂⁻, as an oxidant", "peracetic acid, as an oxidant"], "about": "In our oxidations by peroxides, ωB97M-V is on average 14 kJ/mol (about 12% of the barrier) above CCSD(T) at 100 highest saddles whose O–O is over 1.7 Å, by up to 49, but on average level with it at 292 shorter ones. So a barrier with a long O–O is probably too high, and its choice between two mechanisms with unlike O–O lengths is unreliable."}, {"for": ["H₂O₂, as an oxidant", "HO₂⁻, as an oxidant", "peracetic acid, as an oxidant"], "about": "The products' complex is the lowest oxidised form that was found, which may lie further steps beyond the last saddle."}], "members": [{"member": "water", "note": "Associative.", "ωB97M-V": 86.9, "PBE0-D3(BJ)": 83.0, "r²SCAN-D4": 77.6, "LC-ωPBE-D3(BJ)": 95.8, "CCSD(T)": 94.9, "ωB97M-V in C-PCM": 93.7}, {"member": "OH⁻", "note": "Associative.", "ωB97M-V": 52.2, "PBE0-D3(BJ)": 59.4, "r²SCAN-D4": 55.4, "LC-ωPBE-D3(BJ)": 54.4, "CCSD(T)": 57.3, "ωB97M-V in C-PCM": 53.2}, {"member": "HF", "note": "Associative.", "ωB97M-V": 60.7, "PBE0-D3(BJ)": 60.8, "r²SCAN-D4": 54.9, "LC-ωPBE-D3(BJ)": 61.1, "CCSD(T)": 71.1, "ωB97M-V in C-PCM": 70.7}, {"member": "F⁻", "note": "Associative.", "ωB97M-V": 34.0, "PBE0-D3(BJ)": 40.5, "r²SCAN-D4": 32.9, "LC-ωPBE-D3(BJ)": 48.2, "CCSD(T)": 38.5, "ωB97M-V in C-PCM": 35.1}, {"member": "HF₂⁻", "note": "Associative.", "ωB97M-V": 55.4, "PBE0-D3(BJ)": 59.1, "r²SCAN-D4": 53.4, "LC-ωPBE-D3(BJ)": 64.8, "CCSD(T)": 60.4, "ωB97M-V in C-PCM": 49.1}, {"member": "H₂O₂, as an oxidant", "note": "Oxidation in several steps. Its record lists a doubt.", "ωB97M-V": 113.8, "PBE0-D3(BJ)": 94.5, "LC-ωPBE-D3(BJ)": 131.0, "CCSD(T)": 108.5, "ωB97M-V in C-PCM": 115.8}, {"member": "HO₂⁻, as an oxidant", "note": "Oxidation in several steps.", "ωB97M-V": 50.8, "PBE0-D3(BJ)": 49.5, "r²SCAN-D4": 42.3, "LC-ωPBE-D3(BJ)": 83.2, "CCSD(T)": 40.4, "ωB97M-V in C-PCM": 56.2}, {"member": "peracetic acid, as an oxidant", "note": "Oxidation in several steps. Its record lists a doubt.", "ωB97M-V": 88.3, "PBE0-D3(BJ)": 67.9, "r²SCAN-D4": 40.0, "LC-ωPBE-D3(BJ)": 105.9, "ωB97M-V in C-PCM": 89.6}]}, {"quantity": "the path's highest free energy above the separate reactants at 25 °C, in kJ/mol", "methods_and_checks": ["Each cluster is a free molecule, whose name gives the bond that breaks after a dash, or as atoms 1 and 2 of its SMILES, and one step's rate isn't a film's etch rate. The functionals' values are def2-TZVPD single points by PySCF 2.15.1, in SMD water unless another continuum is named, on B3LYP-D4's structures, which a learned potential proposed, and with B3LYP-D4's vibrations. Any CCSD(T) is Psi4 1.11's DLPNO, with MP2's correction to the basis limit and ωB97M-V's solvation. The separate reactants are the cluster alone, and the etchant with its waters, each at 1 mol/L but for water, which is pure. Every method's barrier is along the path whose top is the lowest found by ωB97M-V, though it may start from a minimum beside that path, and every method's highest free energy is on that same path, which needn't be the lowest by the other methods. These calculations missed their check against measurements. ωB97M-V's barriers are 13 kJ/mol (17%) off on average for molecules in water, and order 49 of 53 clearly different pairs rightly, but its differences are about as far off as the measured ones are large. Against films' etch rates it's 27 kJ/mol (30%) off for Si, Ge and their compounds, and 44 (54%) too low for metals' oxides. It orders only 24 of 35 clear pairs of films rightly, and wrongly makes nitride faster than silica in dilute HF, and Ge slower than Si in H₂O₂.", {"for": ["OH⁻"], "about": "Water's own path also runs in such a bath, so a barrier above water's doesn't mean that this etchant slows the step."}, {"for": ["H₂O₂, as an oxidant", "HO₂⁻, as an oxidant", "peracetic acid, as an oxidant"], "about": "In our oxidations by peroxides, ωB97M-V is on average 14 kJ/mol (about 12% of the barrier) above CCSD(T) at 100 highest saddles whose O–O is over 1.7 Å, by up to 49, but on average level with it at 292 shorter ones. So a barrier with a long O–O is probably too high, and its choice between two mechanisms with unlike O–O lengths is unreliable."}, {"for": ["H₂O₂, as an oxidant", "HO₂⁻, as an oxidant", "peracetic acid, as an oxidant"], "about": "The products' complex is the lowest oxidised form that was found, which may lie further steps beyond the last saddle."}], "members": [{"member": "water", "ωB97M-V": 86.9, "PBE0-D3(BJ)": 83.0, "r²SCAN-D4": 77.6, "LC-ωPBE-D3(BJ)": 95.8, "CCSD(T)": 94.9, "ωB97M-V in C-PCM": 93.7}, {"member": "OH⁻", "ωB97M-V": 39.2, "PBE0-D3(BJ)": 43.4, "r²SCAN-D4": 36.2, "LC-ωPBE-D3(BJ)": 45.9, "CCSD(T)": 42.2, "ωB97M-V in C-PCM": 33.5}, {"member": "HF", "ωB97M-V": 60.7, "PBE0-D3(BJ)": 60.8, "r²SCAN-D4": 54.9, "LC-ωPBE-D3(BJ)": 61.1, "CCSD(T)": 71.1, "ωB97M-V in C-PCM": 70.7}, {"member": "F⁻", "ωB97M-V": 34.0, "PBE0-D3(BJ)": 40.5, "r²SCAN-D4": 32.9, "LC-ωPBE-D3(BJ)": 48.2, "CCSD(T)": 38.5, "ωB97M-V in C-PCM": 35.1}, {"member": "HF₂⁻", "ωB97M-V": 55.4, "PBE0-D3(BJ)": 59.1, "r²SCAN-D4": 53.4, "LC-ωPBE-D3(BJ)": 64.8, "CCSD(T)": 60.4, "ωB97M-V in C-PCM": 49.1}, {"member": "H₂O₂, as an oxidant", "ωB97M-V": 113.8, "PBE0-D3(BJ)": 94.5, "LC-ωPBE-D3(BJ)": 131.0, "CCSD(T)": 108.5, "ωB97M-V in C-PCM": 115.8}, {"member": "HO₂⁻, as an oxidant", "ωB97M-V": 45.0, "PBE0-D3(BJ)": 39.2, "r²SCAN-D4": 29.6, "LC-ωPBE-D3(BJ)": 79.5, "CCSD(T)": 35.0, "ωB97M-V in C-PCM": 38.1}, {"member": "peracetic acid, as an oxidant", "ωB97M-V": 88.3, "PBE0-D3(BJ)": 67.9, "r²SCAN-D4": 40.0, "LC-ωPBE-D3(BJ)": 105.9, "ωB97M-V in C-PCM": 89.6}]}, {"quantity": "the free energy of the whole reaction with the neutral reagent, between separate molecules with no explicit water at 25 °C, in kJ/mol", "methods_and_checks": ["Each cluster is a free molecule, whose name gives the bond that breaks after a dash, or as atoms 1 and 2 of its SMILES, and one step's rate isn't a film's etch rate. The functionals' values are def2-TZVPD single points by PySCF 2.15.1, in SMD water unless another continuum is named, on B3LYP-D4's structures, which a learned potential proposed, and with B3LYP-D4's vibrations. Any CCSD(T) is Psi4 1.11's DLPNO, with MP2's correction to the basis limit and ωB97M-V's solvation. The separate reactants are the cluster alone, and the etchant with its waters, each at 1 mol/L but for water, which is pure.", "Against eight measured equilibria, ωB97M-V's net reactions are 28 kJ/mol (109%) too favourable for the four in which HF replaces a borate's OH, and 6 (47%) off on average for the rest.", {"for": ["HF"], "about": "Against the NBS tables (Wagman et al., J. Phys. Chem. Ref. Data 11, Suppl. 2, 1982), ωB97M-V in SMD hydrates a lone HF 14 kJ/mol (43%) too weakly, and a water 4 kJ/mol (16%) too strongly, which by itself makes the side with HF too high."}], "members": [{"member": "water", "ωB97M-V": -97.9, "PBE0-D3(BJ)": -83.3, "r²SCAN-D4": -94.1, "LC-ωPBE-D3(BJ)": -88.5, "CCSD(T)": -95.8, "ωB97M-V in C-PCM": -103.4}, {"member": "HF", "ωB97M-V": -132.1, "PBE0-D3(BJ)": -116.1, "r²SCAN-D4": -130.3, "LC-ωPBE-D3(BJ)": -121.5, "CCSD(T)": -130.9, "ωB97M-V in C-PCM": -135.2}, {"member": "H₂O₂, as an oxidant", "ωB97M-V": -405.9, "PBE0-D3(BJ)": -384.5, "r²SCAN-D4": -391.5, "LC-ωPBE-D3(BJ)": -397.1, "CCSD(T)": -412.0, "ωB97M-V in C-PCM": -409.7}, {"member": "peracetic acid, as an oxidant", "ωB97M-V": -409.3, "PBE0-D3(BJ)": -385.5, "r²SCAN-D4": -385.4, "LC-ωPBE-D3(BJ)": -401.5, "CCSD(T)": -412.6, "ωB97M-V in C-PCM": -411.1}], "agreement": {"margin": 4.0, "all methods": {"on_each_member's_sign": {"agree": 4, "disagree": 0}, "on_each_pair's_order": {"agree": 5, "disagree": 1}}, "PBE0-D3(BJ) against ωB97M-V": {"on_each_member's_sign": {"agree": 4, "disagree": 0}, "on_each_pair's_order": {"agree": 5, "disagree": 0, "too_close_to_tell": 1}, "mean_difference": 18.9, "mean_absolute_difference_as_percent_of_the_mean_size": 7.3, "mean_absolute_difference_in_changes_between_members_as_percent_of_their_mean_size": 2.7}, "r²SCAN-D4 against ωB97M-V": {"on_each_member's_sign": {"agree": 4, "disagree": 0}, "on_each_pair's_order": {"agree": 5, "disagree": 0, "too_close_to_tell": 1}, "mean_difference": 11.0, "mean_absolute_difference_as_percent_of_the_mean_size": 4.2, "mean_absolute_difference_in_changes_between_members_as_percent_of_their_mean_size": 6.4}, "LC-ωPBE-D3(BJ) against ωB97M-V": {"on_each_member's_sign": {"agree": 4, "disagree": 0}, "on_each_pair's_order": {"agree": 5, "disagree": 0, "too_close_to_tell": 1}, "mean_difference": 9.15, "mean_absolute_difference_as_percent_of_the_mean_size": 3.5, "mean_absolute_difference_in_changes_between_members_as_percent_of_their_mean_size": 0.7}, "CCSD(T) against ωB97M-V": {"on_each_member's_sign": {"agree": 4, "disagree": 0}, "on_each_pair's_order": {"agree": 5, "disagree": 0, "too_close_to_tell": 1}, "mean_difference": -1.53, "mean_absolute_difference_as_percent_of_the_mean_size": 1.2, "mean_absolute_difference_in_changes_between_members_as_percent_of_their_mean_size": 2.4}, "ωB97M-V in C-PCM against ωB97M-V": {"on_each_member's_sign": {"agree": 4, "disagree": 0}, "on_each_pair's_order": {"agree": 5, "disagree": 0, "too_close_to_tell": 1}, "mean_difference": -3.55, "mean_absolute_difference_as_percent_of_the_mean_size": 1.4, "mean_absolute_difference_in_changes_between_members_as_percent_of_their_mean_size": 1.0}}}]}